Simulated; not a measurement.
{"formula": "MgHfSn2", "space_group": "R-3m", "property": "optical response and colour of a metal", "method": {"name": "r²SCAN", "program": "dft", "known_error": "In our tests on 21 metals, its reflectance near 633 nm missed the measured one by 4 percentage points in the median, but by 19 to 28 in copper, TiN and AuAl₂, and in an earlier test by 38 in VN."}, "notes": ["The spectrum is that of independent particles, without local fields or spin–orbit coupling. The free electrons' damping isn't calculated, but taken as 0.1 eV. The transitions between bands are smeared by 0.1 eV, and their lifetimes, which would smooth peaks and dips, are left out.", "A reflectance is a flat surface's at normal incidence, and the colour is that of its mirror reflection in daylight. They and ε are means over polarisations. The film is free-standing and has that mean ε, and the sunlight is AM1.5G. The sphere is far smaller than the wavelength, and a value for a range is a mean over photon energy.", "The lowest plasmon is taken as the first energy at which ε₁ rises through zero with an ε₂ under 2, or under 5 if that zero is sharp. The strongest peak of energy loss can lie far higher. Over 8 eV ε₁ often grazes zero, so the plasmon can be many eV wide, and another zero could have counted. Its energy hasn't been tested against measurement."], "values": {"unscreened_plasma_energy_of_free_electrons_eV": 5.9, "least_unscreened_plasma_energy_over_polarisations_eV": 2.46, "polarisation_of_plasmon_and_onset": "across c", "lowest_plasmon_eV": 14.7, "interband_onset_eV": null, "reflectance_percent": {"450 nm": 63, "550 nm": 63, "633 nm": 60, "650 nm": 60}, "permittivity_at_633_nm": {"ε1": 7.3, "ε2": 34}, "interband_ε2": {"0.5 eV": 14, "0.75 eV": 17, "1 eV": 13, "1.25 eV": 21, "1.5 eV": 30, "2 eV": 34, "3 eV": 26, "5 eV": 5.3}, "colour_CIELAB": {"L*": 83, "a*": -1, "b*": -1, "C*": 1}, "sunlight_absorbed_by_an_opaque_piece_percent": 38, "daylight_through_a_10_nm_film_percent": 12, "width_of_hyperbolic_range_eV": 0.46, "absorption_of_a_small_sphere_in_water_um2_per_um3": {"400 to 700 nm": 7.7, "700 to 1350 nm": 3.7}, "mean_interband_ε2_from_800_to_2500_nm": 19}, "structure": {"cell": {"a": 3.333, "c": 28.289}, "sites": [["Mg", "3a", 0, 0, 0], ["Hf", "3b", 0, 0, 0.5], ["Sn", "6c", 0, 0, 0.2503]], "relaxed_in": "r²SCAN", "starting_structure": "a calculated one from the Alexandria database"}, "ground_state": {"method": "r²SCAN", "program": "dft", "energy_above_hull_meV_per_atom": 143, "magnetic_order": "none"}, "notes_on_the_results": {"notes": ["The free electrons' plasma energy is 5.90 eV (7.0 across c and 2.5 along c). The plasmon is given for light polarised across c, where the crystal conducts best. That polarisation's ε₁ first rises through zero at 1.17 eV, but with an ε₂ of 22 that is too damped to count as a plasmon. The lowest zero that is sharp, or has little loss, is the plasmon at 14.70 eV.", "Up to 8 eV, the mean ε₂ of the transitions between bands has a local peak of 34 at 2.0 eV. For light polarised across c, the ε₂ of the transitions between bands is already over 1 at 0.3 eV, the lowest energy that is looked at, so no onset is given. A clear window, in which it stays under 1 just above the plasmon, is looked for only where the plasmon lies under 5 eV.", "At 633 nm, by axis, ε is −0.81 + 38i across c and 23 + 26i along c. Depending on the polarisation, it reflects 64% across c and 54% along c, a contrast of 10 points.", "Between 0.5 and 5 eV, a small sphere of it in water absorbs with its most prominent peak at 1.12 eV, where its cross-section for each volume is 4.3 μm² per μm³ and ε is −4.3 + 21i for the polarisation that absorbs most. By 5 eV that cross-section has risen further, to 64. The sphere's plasmon needs ε₁ near −3.5 and a small ε₂.", "From 0.52 eV to 0.98 eV the crystal is hyperbolic: ε₁ is negative for one polarisation and positive for another, and in both larger in size than ε₂. The loss matters least at 0.69 eV, where ε is −69 + 37i across c and 20 + 11i along c. Its lower end is set by the positive ε₁, and just beyond it ε is 9.9 + 10i along c. Its upper end is set by the negative ε₁, and just beyond it ε is −19 + 20i across c."]}, "run_times": {"this_property": ["r²SCAN single point with independent-particle optics (4 atoms, 784 k-points, 66 bands, k·p interpolation between the k-points): 33 s on 4 vCPUs (AMD EPYC)."]}}